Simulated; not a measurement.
{"formula": "Li2TlCoO4", "space_group": "I-42m", "property": "band gap", "method": {"name": "HSE06, without phonons or spin–orbit coupling, but for the values that name the coupling", "program": "dft", "known_error": "In our tests on 44 magnetic insulators of 3d metals, HSE06 missed the measured gap, mostly an edge of absorption, by 0.7 eV on average, and was usually too wide."}, "notes": ["The least direct gap is taken within one spin.", "That is with the moments along c, and is only an estimate, since a magnet's band edges may be other states in the two methods.", "Coordinates of k are in the reciprocal axes of the conventional cell.", "The remaining notes are on the crystal's structure and ground state.", "r²SCAN+U can choose the wrong magnetic order, or give one to a crystal that really has none."], "caution": "The crystal's structure or ground state is in some doubt; see the notes after the results.", "values": {"band_gap_eV": 1.91, "gap_type": "between opposite spins", "valence_top_at": "zone-boundary point k = (0.5, 0.5, 0.5)", "conduction_bottom_at": "Γ", "least_direct_gap_eV": 2.44, "least_direct_gap_at": "Γ", "band_gap_with_spin_orbit_eV": 1.92, "sizes_of_the_largest_moments_within_atomic_spheres_μB": {"Co": 2.92, "O": 0.18}}, "structure": {"cell": {"a": 4.87, "c": 7.929}, "sites": [["Li", "4d", 0, 0.5, 0.25], ["Tl", "2a", 0, 0, 0], ["Co", "2b", 0, 0, 0.5], ["O", "8i", 0.2239, 0.2239, 0.3686]], "relaxed_in": "r²SCAN+U (U = 2.3 eV on Co)", "starting_structure": "a calculated one from the Alexandria database"}, "ground_state": {"method": "r²SCAN+U", "program": "dft", "energy_above_hull_meV_per_atom": 103, "band_gap_eV": 0.97, "band_gap_with_spin_orbit_eV": 0.99, "magnetic_order": "ferromagnetic", "kind_of_order_is_decided_in_this_method": false}, "notes_on_the_results": {"notes": ["The valence top is in the minority spin, and the conduction bottom in the other.", "The gap with spin–orbit coupling is HSE06's, plus the 0.01 eV that the coupling adds to the gap in r²SCAN+U on this structure.", "The remaining notes are on the crystal's structure and ground state.", "The magnetic order is undecided, since the lowest states are too close to rank with confidence.", "The gap depends on the order: in r²SCAN+U and on the same k-points, another state, with opposed spins and no net moment, has a gap that is 0.26 eV wider."]}, "run_times": {"this_property": ["HSE06 single point with band energies (8 atoms, 75 k-points, bands at 3 k-points, spin-polarised): 16 s on 16 vCPUs (AMD EPYC)."]}}